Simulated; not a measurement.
{"property": "adsorption energy", "adsorbate": "C4F6", "adsorbate_name": "hexafluorobutadiene", "adsorbate_formula": "C4F6", "surface": "bare bixbyite In₂O₃(111)", "series": ["Adsorption of the fluorocarbons on bare bixbyite In₂O₃(111), changing the carbon frame", "Adsorption of C4F6 on bare oxides, changing the oxide", "Adsorption of C4F6 on bixbyite In₂O₃(111), changing how the surface is ended"], "definition": "The energy of the slab with one adsorbate, less those of the relaxed clean slab and the free adsorbate, so that a negative one means binding. It has no zero-point, thermal or spin–orbit term.", "method": "Plane-wave PAW DFT, with a dipole correction and Gaussian smearing of 0.01 eV, extrapolated to none. r²SCAN+rVV10 relaxed the slabs at a cutoff of 570 eV with the Γ point. rev-vdW-DF2, RPBE-D3, HSE06-D3 and ωB97M-V are self-consistent single points on those structures, at 510 eV (570 for ωB97M-V). D3 is the dftd3 library's, with zero damping for RPBE and Becke–Johnson damping for HSE06. The free adsorbate is in a box, at Γ, relaxed from a conformer that the learned potential OrbMol chose. The DFT code's cutoffs are the middle of a smooth edge, and its single points have its search for lower electronic states. The slab's runs have no spin, and that with the adsorbate was tested for a magnetic state. This state may have a partly filled band, so it and the clean slab also had single points with a Γ-centred 3×3 mesh. Those raise its energy in r²SCAN+rVV10 by 0.89 eV (23% of the first value), and give the values here. A rise from filling a band belongs to this coverage, and would be smaller for a more dilute adsorbate. The structures were relaxed on the first mesh, from which the levels, moments and other properties come too. The lowest few structures were ranked again on the denser mesh, which gives the other relaxed structures' energies.", "slab": "The slab was cut from the bulk crystal, with 3 trilayers, of which the lowest is held. Its back is bare and relaxed. Its cell has 72 O and 48 In, and one adsorbate on one side, which is 0.56 per nm².", "search": "The learned potential PET-MAD with D3 and another learned potential proposed poses from 240 starts and 64 further moves. DFT took a few steps in 10 trials, and went on to relax 2. The search was for the whole molecule, and didn't look for its reactions, whose products may lie much lower. Starts were put in contact, so a barrier may lie between the gas and a structure here.", "known_errors": "Against 25 measured energies of small molecules on bare MgO, TiO₂ and ZnO, r²SCAN+rVV10 passed our check. It missed them by 0.12 eV on average (20% of their mean), always binding too strongly, and changes between like cases by 0.08 eV (23%). The other methods' errors in the energies were 9% in rev-vdW-DF2, 17% in RPBE-D3, 24% in HSE06-D3 and 19% in ωB97M-V. None of those adsorbates had F, so this case counts as unchecked. In 76 adsorptions of molecules on silicon and, less often, its oxide and nitride, mostly weak ones, the mean differences from our values corrected to CCSD(T) were 8% (0.05 eV) for r²SCAN+rVV10, 10% for rev-vdW-DF2, 12% for ωB97M-V, 15% for RPBE-D3 and 17% for HSE06-D3. In 70 random cases, two searches that were at least as thorough as this one differed by over 0.05 eV in five (by up to 1.2 eV, or about 50%), and in a sixth only one of them found a minimum with the molecule whole. So a lower structure is missed in a few per cent or more. In 25 cases, 1.3 to 2 times the area moved the energy by 0.02 eV on average (1%), and 0.19 at most. In 27 cases on nine crystalline faces, a slab half as thick again moved it by 0.01 eV on average (1%) and 0.08 at most, but on rutile TiO₂(110) the thickness moved it by up to 0.3 eV (12%).", "doubts": ["Some of these results are doubtful; see the notes after them."], "adsorption_energy_eV": {"r²SCAN+rVV10": -3.06, "rev-vdW-DF2": -3.07, "RPBE-D3": -2.52, "HSE06-D3": null, "ωB97M-V": null}, "why_null": {"HSE06-D3": "It was run only on the first mesh, which is too coarse for this state.", "ωB97M-V": "This state may have a partly filled band, which a hybrid with full exchange at long range doesn't suit."}, "agreement": "The 3 functionals agree on the sign. They span 0.55 eV, or 18% of r²SCAN+rVV10's value.", "energy_from_the_free_adsorbate_on_the_first_mesh_which_is_too_coarse_eV": {"r²SCAN+rVV10": -3.95, "rev-vdW-DF2": -3.97, "RPBE-D3": -3.41, "HSE06-D3": -3.75, "ωB97M-V": null}, "in_r²SCAN+rVV10": {"geometry": {"about": "A bond here is a distance within 0.4 Å of the sum of two covalent radii, or 0.3 Å with H.", "binding": "2 of its C are each bonded to 1 O of the surface. Within the slab 1 In–O bond opened.", "bonds_to_the_surface": {"adsorbate C (which had bonds to 1 C and 2 F) to surface O (which had bonds to 3 In)": {"ang": [1.35, 1.35], "bond_index_ICOBI": [1.07, 1.07]}}, "height_of_its_lowest_C_over_the_outermost_O_ang": 1.41, "its_most_changed_bonds_free_and_adsorbed_ang": {"C–C": [[1.333, 1.526], [1.333, 1.524], [1.437, 1.333]], "C–F": [[1.308, 1.377], [1.312, 1.367], [1.309, 1.356], [1.312, 1.355]]}, "largest_move_in_the_slab_but_for_H_ang": {"O": 0.35}, "shortest_distance_to_its_periodic_images_ang": 8.59}, "parts_of_the_energy_on_the_first_mesh_eV": {"straining_the_slab": 3.0, "straining_the_adsorbate": 3.29, "joining_the_two_in_those_shapes": -10.24}, "rVV10's_term_within_the_whole_eV": -0.52, "bader_charges_e": {"net_on_the_adsorbate's_atoms": 1.0, "at_its_closest_bonds_before_and_after": {"adsorbate C (which had bonds to 1 C and 2 F)": [1.26, 1.85], "surface O (which had bonds to 3 In)": [-1.24, -1.26]}}, "dipole_of_the_free_adsorbate_debye": 1.0, "shift_of_the_vacuum_level_on_adsorption_eV": -0.22, "other_relaxed_structures": [{"binding": "2 of its C are each bonded to 1 O of the surface; 1 of its F is bonded to 1 In of the surface.", "closest_bonds": ["adsorbate C (which had bonds to 1 C and 2 F) to surface O (which had bonds to 3 In), 1.31 Å", "adsorbate C (which had bonds to 1 C and 2 F) to surface O (which had bonds to 3 In), 1.35 Å"], "energy_from_the_same_zero_eV": -2.73}], "structure": {"about": "In Å, from the slab's nearest atom, with z along the outward normal.", "cell_ang": [[14.324, 0.0, 0.0], [-7.162, 12.405, 0.0], [0.0, 0.0, 29.0]], "adsorbate": ["F 1.01 -1.03 1.67", "C 0.12 -0.03 1.34", "F -1.05 -0.39 1.92", "C 0.66 1.27 1.93", "F 1.91 1.17 2.38", "C 0.07 2.46 1.94", "F 0.78 3.50 2.38", "C -1.30 2.86 1.39", "F -2.26 2.04 1.87", "F -1.58 4.11 1.88"], "nearest_atoms_of_the_slab": ["O 0.00 0.00 0.00", "O -1.36 2.89 0.04", "O -3.36 0.11 -0.26", "In 0.26 3.80 -1.27", "In -1.72 0.99 -1.21", "O 2.04 2.88 -0.58", "In -0.17 -2.00 -1.22", "In 1.84 0.95 -1.42", "O 3.65 0.23 -0.66", "O 1.63 -1.18 -1.95", "In -3.34 4.11 -1.43", "O -1.87 -3.05 -0.55", "O -3.57 6.04 -0.65"]}}, "orbital_levels_from_the_vacuum_eV": {"about": "A thin slab's edges differ from a thick crystal's, and may be those of either face. An empty level within 1.2 eV of the vacuum is left out.", "r²SCAN+rVV10": {"clean_slab_over_the_whole_zone": {"highest_filled": -6.5, "lowest_empty": -5.09}, "free_adsorbate": {"highest_filled": -6.39, "lowest_empty": -1.8}, "with_the_adsorbate_on_the_mesh": {"highest_filled": -5.22, "lowest_empty": -4.16, "shares_of_those_on_the_adsorbate": [0.01, 0.01]}}, "HSE06": {"clean_slab_over_the_whole_zone": {"highest_filled": -7.18, "lowest_empty": -4.79}, "free_adsorbate": {"highest_filled": -7.12, "lowest_empty": -1.49}, "with_the_adsorbate_on_the_mesh": {"highest_filled": -5.06, "lowest_empty": -3.91, "shares_of_those_on_the_adsorbate": [0.01, 0.01]}}}, "notes_on_the_results": {"doubts": ["In HSE06, the DFT code gave the warning gap_may_close for the slab with the adsorbate.", "In ωB97M-V, the DFT code gave the warning gap_may_close for the slab with the adsorbate.", "With the adsorbate the highest filled level lies on the slab, and in r²SCAN+rVV10 is 1.1 eV above that of the clean one, when both are counted from the vacuum on the slab's far side. That is close to the clean one's gap on the relaxations' mesh (1.4 eV), given that a transfer of charge also shifts the bands. So electrons have probably gone into the slab's conduction band, and the step to the lowest empty level is no true gap. The energy may then depend more than usual on the coverage and the functional, and a self-trapped state, which could be lower, wasn't searched for."]}, "runs_below": "They are those on the slab with its adsorbate, and any that ran out of memory. The references' had like inputs, and are left out with their warnings. The first steps were stopped after six on purpose, which the DFT code can call a failure.", "run_times": ["relaxations with a learned potential, and not DFT (130 atoms): 36 s on one shared H100.", "search for poses with the learned potential PET-MAD-S 1.6.0 and D3 (130 atoms): 1,247 s on 16 vCPUs (Intel Xeon).", "r²SCAN+rVV10 first steps from several poses in the DFT code, 3 runs (130 atoms): 234 to 513 s each on 8 vCPUs (AMD EPYC).", "r²SCAN+rVV10 relaxation, 2 runs (130 atoms): 124 to 135 s each on 8 vCPUs (AMD EPYC).", "r²SCAN+rVV10 single point, 4 runs (130 atoms): 149 to 836 s each on 16 vCPUs (AMD EPYC, Intel Xeon).", "rev-vdW-DF2 and RPBE single points (130 atoms): 43 s on 8 vCPUs (AMD EPYC).", "HSE06 single point (130 atoms): 398 s on 8 vCPUs (AMD EPYC).", "run in the DFT code that needed more memory: 758 s on 8 vCPUs (AMD EPYC).", "ωB97M-V single point (130 atoms): 4,818 s on 16 vCPUs (Intel Xeon).", "rev-vdW-DF2 single point (130 atoms): 111 s on 16 vCPUs (Intel Xeon).", "RPBE single point (130 atoms): 174 s on 16 vCPUs (Intel Xeon)."]}